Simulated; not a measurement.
{"material": "amorphous Ti₈₈Y₁₂ oxide", "nominal_atomic_percent": {"O": 65.99, "Ti": 29.93, "Y": 4.08}, "how_its_cells_were_made": "The learned potential PET-MAD-S 1.6 cooled 6 melts of about 100 atoms (starting temperature 2900 to 3200 K) at 65 to 71 K/ps, with its pressure corrected to DFT's, to 45% of their starting temperature, and then to 300 K in a few ps. VASP, in r²SCAN+rVV10 without spin, then relaxed each glass's atoms and volume at 0 K. Springs kept the hot anions from pairing. So fast a quench leaves more disorder than a real glass has, and the composition may really crystallise or unmix.", "cell": "Number 2 of 5. One cell's values scatter about the glass's.", "atoms_in_the_cell": {"O": 66, "Ti": 30, "Y": 4}, "structure": {"method": "A learned potential's quench, last relaxed in r²SCAN+rVV10 by our DFT code.", "cubic_cell_side_angstrom": 10.467, "positions_angstrom": {"O": [[4.9, 5.57, 4.19], [8.96, 5.09, 5.82], [7.6, 7.32, 4.45], [2.79, 8.45, 8.52], [9.35, 4.82, 0.37], [3.89, 1.04, 4.22], [8.26, 0.91, 7.41], [3.63, 6.07, 8.97], [1.92, 1.39, 5.87], [2.4, 7.77, 0.67], [7.37, 3.25, 6.15], [4.38, 5.87, 1.14], [1.9, 1.54, 10.0], [8.1, 1.78, 4.42], [5.51, 9.34, 8.06], [7.71, 6.77, 9.67], [10.11, 0.1, 5.08], [5.92, 3.35, 1.28], [1.7, 9.37, 4.06], [3.49, 1.23, 1.59], [8.29, 8.71, 7.33], [9.5, 8.81, 3.1], [5.9, 4.77, 9.49], [2.83, 3.86, 4.96], [10.35, 2.98, 5.93], [7.31, 10.02, 5.16], [5.47, 7.79, 9.95], [1.26, 9.89, 1.45], [7.28, 8.68, 1.79], [3.42, 7.04, 6.61], [9.67, 6.21, 2.91], [6.13, 0.87, 10.14], [5.45, 1.13, 6.69], [0.38, 9.22, 9.48], [3.82, 9.21, 2.75], [1.05, 6.36, 9.31], [1.36, 5.54, 6.64], [6.8, 5.96, 1.91], [8.79, 0.79, 2.39], [2.61, 3.33, 7.73], [3.21, 0.83, 7.93], [9.72, 7.56, 0.8], [1.37, 5.53, 1.58], [0.18, 3.28, 8.53], [2.63, 6.87, 4.13], [5.91, 3.23, 3.64], [3.61, 3.62, 2.38], [6.09, 0.92, 2.49], [0.51, 0.38, 7.56], [3.13, 9.57, 6.0], [8.07, 2.4, 0.74], [9.31, 5.65, 8.13], [7.93, 3.29, 8.94], [4.95, 2.56, 8.89], [2.87, 4.03, 10.3], [8.48, 3.83, 2.96], [8.07, 9.54, 9.65], [1.52, 1.73, 3.15], [4.74, 4.72, 6.87], [0.29, 3.98, 3.79], [0.44, 3.03, 1.07], [0.72, 8.31, 6.68], [9.66, 1.05, 9.72], [3.85, 10.09, 10.1], [6.24, 7.09, 7.28], [5.22, 8.35, 5.04]], "Ti": [[10.38, 4.58, 7.1], [9.47, 2.82, 9.99], [3.64, 5.41, 5.46], [1.42, 2.8, 4.67], [2.59, 5.94, 0.24], [2.06, 9.32, 10.15], [4.0, 4.14, 8.5], [2.27, 2.72, 0.99], [7.48, 2.28, 2.49], [1.1, 9.97, 5.94], [3.49, 8.42, 4.42], [1.57, 1.86, 8.26], [9.65, 6.33, 9.93], [4.67, 2.06, 2.93], [10.17, 4.59, 2.16], [8.1, 7.31, 2.68], [8.76, 10.3, 3.96], [4.85, 0.54, 8.82], [8.9, 3.58, 4.84], [3.72, 0.8, 6.07], [2.36, 0.13, 2.75], [7.18, 1.42, 6.1], [6.48, 2.8, 10.08], [9.33, 10.2, 8.28], [4.41, 7.64, 8.11], [6.06, 6.18, 0.2], [6.84, 8.28, 5.74], [5.15, 4.75, 2.57], [7.13, 8.31, 8.73], [1.67, 7.11, 7.63]], "Y": [[5.41, 9.72, 1.22], [0.96, 7.59, 2.58], [9.43, 9.79, 0.89], [7.19, 4.97, 7.5]]}}, "density": {"method": "The volume that VASP's r²SCAN+rVV10 gave after the learned potential's quench.", "known_error": "It was 4% from the measured density (root mean square) in 45 oxide glasses and dense films.", "g_per_cm3": 4.12}, "thermal_conductivity": {"method": "Calculated by the harmonic theory of Allen and Feldman, in r²SCAN+rVV10 without spin, by our plane-wave PAW DFT code. That relaxed the cell's atoms again at its volume, to 0.003 eV/Å, and found its force constants by perturbation theory, at 500 eV and Γ. They were interpolated to 4×4×4 wavevectors, with the long-ranged forces of the Born charges. A mode's diffusivity sums its couplings to the others by the heat flux, and we gave that sum's delta function a Gaussian's standard deviation of 1.2 meV, which is four spacings of the lower half of the modes. The modes have Bose–Einstein statistics, and the structure is frozen at every temperature. Anharmonicity, the long free paths of sound waves, any electrons' heat and a film's interfaces are left out.", "known_error": "It usually reads low, and it failed its check on films. For about 55 bulk oxide glasses at room temperature, it gave a median 0.8 of the measured value, and 0.65 to 1.1 for eight in ten. About a quarter of those were measured as diffusivities, which we multiplied by our own heat capacities. For 19 oxide and nitride films the median was 0.8 too, but that range was 0.5 to 1.6, and it predicted the changes between one laboratory's films no better than assuming none. In–Zn and In–Ga–Zn oxides read 0.45 to 0.75, and no oxide of Hf or Zr could be checked. Other temperatures are nearly unchecked, and the cold values can be much lower still, as Si₃N₄'s was at 100 K.", "at_300_k_w_per_m_k": 1.18, "along_x_y_and_z_at_300_k_w_per_m_k": [1.2, 1.15, 1.19], "by_temperature_w_per_m_k": {"100 K": 0.524, "150 K": 0.773, "200 K": 0.955, "250 K": 1.08, "300 K": 1.18, "400 K": 1.29, "500 K": 1.36, "600 K": 1.4}}, "dielectric_response": {"method": "Perturbation theory in r²SCAN+rVV10 by our DFT code, on a shifted 2×2×2 mesh, with the ions' part from the harmonic modes at Γ. One soft mode can dominate that part in a cell.", "known_error": "These weren't themselves checked against measurements. In 356 oxide cells both constants were a median 2% above those of a method in VASP, whose static constant erred by about 25% against measured oxides. That one was 1.6 to 1.8 times too high for five of nine films with much La or Zr, and only 0.4 to 0.6 of the four highest measured constants, those of Nb₂O₅, SrTa₂O₆, LaLuO₃ and a bismuth borate.", "electronic_dielectric_constant": 5.45, "static_dielectric_constant": 33.2, "mean_born_charges_e": {"O": -2.66, "Ti": 5.3, "Y": 4.21}}, "notes_on_the_results": {"remarks": ["One melt gave no relaxation. The relaxation stalled."]}, "run_times": ["r²SCAN+rVV10 relaxation, perturbation theory with a field and Allen–Feldman sums in our DFT code (100 atoms): 512 s on 16 vCPUs (AMD EPYC)."]}